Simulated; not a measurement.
{"fragment": "CH3CH2CHC", "formula": "C4H6", "face": "Ir(111)", "about": "Part of a network of reactions for the thermal atomic layer deposition of Ir on itself. The slab was cut from the crystal at rev-vdW-DF2's lattice (a = 3.859 Å), and is 11.1 Å thick, with its lowest 67% of atoms held. In rev-vdW-DF2's tests of this slab with Cl, CO and an adatom, a finer k-mesh than the energies' moved an energy of adsorption by up to 0.02 eV (1.0%), a wider cell (where the site was the same) by 0.05 eV (2.3%), and more held layers by 0.06 eV (2.9%), where the percentages are of those energies' mean size.", "method": "Plane-wave PAW DFT. rev-vdW-DF2 made the structures and vibrations, from starts that learned potentials proposed, and r²SCAN+rVV10, optB88-vdW and RPBE are single points on those structures. optB88-vdW is close kin to rev-vdW-DF2, so their agreement shows little, and RPBE has no dispersion, so it binds large fragments too weakly. A star marks what is adsorbed. Each fragment is alone in its cell on a clean face, where a film that grows is crowded and rough. Energies are electronic, with no zero-point energy unless they say so. The slab is Ir96, with its lowest 64 atoms held, in a cell of 1.03 nm² by 30 Å, with a dipole correction. Its k-mesh is 2×2 shifted for structures and 3×3 shifted for energies, which are extrapolated from a Gaussian smearing of 0.2 eV. Each energy had a search for lower electronic states. rev-vdW-DF2's also tested for a magnet, and the other methods have spin only where it found one. Free molecules and solids were relaxed in rev-vdW-DF2 too, in cells and meshes of their own, and each method has one cutoff for them and the slab. Atoms count as bonded within 1.22 times the sum of their covalent radii plus 0.1 Å, and hollows of different stacking aren't told apart. Wavenumbers are with the slab held still, so by the reduced mass the stretch of a bond to one of its atoms is too low, by up to about half where that atom is much the lighter.", "search": "The learned potential PET-MAD relaxed 56 starts, which were made by docking it at random sites. It then tried 32 changes to the lowest. Another learned potential relaxed 96 more starts. DFT relaxed 3 of the proposed structures.", "known_errors": ["Against 9 binding energies of H, O and small molecules on Ru, Rh and Ir, derived from measurements, the mean absolute error was 0.33 eV (29% of the mean size) in rev-vdW-DF2, 0.49 (43%) in r²SCAN+rVV10, 0.33 (29%) in optB88-vdW and 0.29 (25%) in RPBE. In rev-vdW-DF2, all of them were too strong. RPBE's error is mostly that of NH₃ and two alkanes, which it binds too weakly or not at all. In rev-vdW-DF2, 7 differences between them of over 0.2 eV (0.61 on average) were 25% off, and 100% had the right sign. So rev-vdW-DF2 missed our pass mark (0.2 eV and 25%, with differences under 50% off and 85% right in sign). Trends between faces are barely tested. No measured case had a halogen, a precursor or a large ligand, or was on Mo or a compound.", "A random 75 early fragments were searched again, about three times as hard and from another seed. In rev-vdW-DF2 that found a state over 0.1 eV lower (3% of a mean formation energy) in 6 of them, by at most 0.8 eV. The larger ones among them had had about 50 to 65 starts on PET-MAD, where later ones have 112."], "formation_energy_eV": {"reaction": "4 CH4(g) → CH3CH2CHC* + 5 H2(g)", "rev-vdW-DF2": 2.26, "r²SCAN+rVV10": 2.44, "optB88-vdW": 2.32, "RPBE": 3.63, "range": "1.37 eV, 51% of their mean size (0.18 eV without RPBE)", "signs": "agree"}, "in_rev-vdW-DF2": {"bonded": "C to 3 Ir; C to 1 Ir", "bonds_to_the_slab_Å": {"C1–Ir(s)": [2.0, 2.01, 2.09], "C2–Ir(s)": [2.25]}, "own_bonds_Å": {"C1–C2": 1.42, "C2–C4": 1.51, "C4–C7": 1.52}, "bader_charge_e": -0.27, "bader_charges_e": {"C1": -0.39, "C2": -0.05, "C4": 0.06, "C7": 0.03}, "work_function_eV": {"clean": 5.75, "with_it": 5.08}, "d_band_centre_of_the_bonded_atoms_when_clean_eV": -2.13, "largest_move_of_a_slab_atom_Å": 0.12, "wavenumbers_cm-1": "82 88 131 213 232 275 391 439 502 620 746 845 879 1006 1040 1082 1203 1218 1274 1351 1361 1394 1426 1433 2872 2877 2908 2977 3005 3018", "poses_and_their_eV_above_it_on_the_structures_mesh": [["C to 3 Ir; C to 1 Ir", 0.0], ["C to 3 Ir; C to 1 Ir", 0.06], ["C to 3 Ir; C to 1 Ir", 0.15]], "structure_Å": "C1 0.00 0.00 1.29; C2 0.92 -0.51 2.25; H3 1.62 0.22 2.68; C4 0.67 -1.72 3.11; H5 0.12 -1.37 4.00; H6 -0.01 -2.42 2.58; C7 1.95 -2.44 3.53; H8 1.72 -3.27 4.22; H9 2.64 -1.75 4.04; H10 2.47 -2.85 2.65; Ir(s) -1.36 -0.83 0.09; Ir(s) 1.49 -0.84 0.09; Ir(s) 0.05 1.61 0.09"}, "run_times": ["a search for a fragment's poses with the learned potential PET-MAD (106 atoms): 265 s on 16 vCPUs (AMD EPYC).", "relaxations with a learned potential, and not DFT (106 atoms): 23 s on one shared H100.", "rev-vdW-DF2 relaxation of a slab, 4 runs (96 to 106 atoms): 58 to 233 s each on 16 vCPUs (AMD EPYC).", "rev-vdW-DF2 single point on a slab, with a search for lower electronic states, 3 runs (96 to 106 atoms): 37 to 660 s each on 16 vCPUs (AMD EPYC).", "r²SCAN+rVV10 single point on a slab, with a search for lower electronic states, 2 runs (96 to 106 atoms): 273 to 276 s each on 16 vCPUs (AMD EPYC).", "optB88-vdW single point on a slab, with a search for lower electronic states, 2 runs (96 to 106 atoms): 70 to 104 s each on 16 vCPUs (AMD EPYC).", "RPBE single point on a slab, with a search for lower electronic states, 2 runs (96 to 106 atoms): 52 to 58 s each on 16 vCPUs (AMD EPYC).", "rev-vdW-DF2 force constants of an adsorbate by finite differences in the DFT code, 2 runs (106 atoms): 665 to 691 s each on 16 vCPUs (AMD EPYC)."]}